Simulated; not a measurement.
{"formula": "NaDyTe2", "space_group": "R-3m", "property": "refractive index and optical absorption", "method": {"name": "r²SCAN+rVV10 by independent particles, moved to HSE06's gap, without excitons, local fields, phonons or spin–orbit coupling", "program": "our DFT code", "known_error": "We have no test with 4f electrons held in the core, and in our tests on 54 other crystals with direct gaps over 1.2 eV, it missed the refractive index measured below the gap by 3% on average."}, "notes": ["If p, d or f levels of Te form a band edge, spin–orbit coupling mixes them, which can shrink the spread between polarisations. The 4f electrons of Dy are held in the core, so every transition from or to them is missing, and the real crystal can absorb light below these onsets.", "The onsets share the error of HSE06's gap. In our tests on six semiconductors with 4f electrons in the core, HSE06's gap was narrower than the measured one, mostly an edge of absorption, by 0.35 eV on average and by up to 0.6.", "The remaining notes are on the crystal's structure and ground state.", "Dy is calculated as trivalent, with its 4f electrons held in the core, so their moment and levels are left out. Its PAW file is pslibrary's, regenerated with an added f projector that was set by agreement with VASP.", "The gap in r²SCAN+rVV10 is typically 20 to 30% too narrow, by our tests.", "With spin–orbit coupling a gap in r²SCAN+rVV10 is usually too narrow, so it needn't be nearer the real one than the gap without.", "The ground state's values with spin–orbit coupling are our DFT code's without it, plus the changes that VASP finds in r²SCAN, since our DFT code can't add it with our PAW files that hold 4f electrons in the core."], "caution": "Some of these results are doubtful; see the notes after them.", "structure": {"cell": {"a": 4.385, "c": 22.276}, "sites": [["Na", "3a", 0, 0, 0], ["Dy", "3b", 0, 0, 0.5], ["Te", "6c", 0, 0, 0.2451]], "relaxed_in": "r²SCAN+rVV10", "starting_structure": "a calculated one, made by putting other elements into a structure from the Materials Project or the Crystallography Open Database and relaxing it with the learned potential PET-OMat"}, "values": {"refractive_index_at_long_wavelengths": 2.6, "electronic_permittivity": 6.77, "refractive_index_at_589_nm": 2.9, "refractive_index_at_589_nm_by_polarisation": {"across c": 3.0, "along c": 2.7}, "birefringence_at_long_wavelengths": 0.17, "birefringence_at_589_nm": 0.296, "abbe_number": null, "onset_of_direct_absorption_at_1_per_μm_eV": 2.98, "onset_above_band_gap_eV": 1.21, "onset_of_direct_absorption_at_10_per_μm_eV": 3.04, "direct_absorption_at_589_nm_per_μm": 0, "efficiency_of_an_ideal_solar_cell_0.5_μm_thick_by_direct_absorption_percent": 2.5}, "ground_state": {"method": "r²SCAN+rVV10", "program": "our DFT code", "energy_above_hull_meV_per_atom": 0, "magnetic_order_without_4f_moments": "none"}, "notes_on_the_results": {"notes": ["Every transition is moved up by 0.45 eV, which makes the least direct gap 2.98 eV, as in HSE06. The band gap in HSE06 is 1.77 eV, and without phonons nothing is absorbed between the two.", "The transition across r²SCAN+rVV10's least direct gap, at Γ, is allowed: its Kane energy 2|p|²/m is 3.11 eV, as a mean over polarisations (4.5 across c and 0.25 along c). Several states lie at each end, and the Kane energy is summed over those at one end.", "Some polarisation reaches 1 per μm at 2.98 eV, and at 3.07 eV all of them do, a spread of 0.09 eV. By axis, it is first reached at 2.98 eV across c and 3.07 eV along c.", "Up to 10 eV, the mean ε₂, smoothed by 0.1 eV, has peaks of 16 at 3.3 eV and 12 at 5.5 eV.", "The mean index rises by 0.3467 from 656 to 486 nm, for an Abbe number of 5.5, which doesn't count, since with phonons the crystal would absorb some of that light across its indirect gap.", "Sunlight (AM1.5G) offers 20.5 mA/cm² above the band gap of 1.77 eV, of which a film 500 nm thick on a mirror, with no reflection at its front, absorbs 2.0 by direct transitions. With only the radiative loss of a perfect absorber with that gap, a film's efficiency would be 2.5%. With so indirect a gap a real film also absorbs with a phonon's help, as silicon does, and could be far more efficient.", "Spin–orbit coupling, which is left out, narrows the least direct gap by an estimated 0.35 eV, and may move the onsets by as much. A solar cell's efficiency could be far from this one.", "The remaining notes are on the crystal's structure and ground state.", "The ground state's band edges weren't searched for again with spin–orbit coupling, so its gap with that may be too wide."]}, "run_times": {"this_property": ["Our DFT code, HSE06 single point with band energies (4 atoms, 108 k-points, bands at 2 k-points): 30 s on 16 vCPUs (AMD EPYC).", "Our DFT code, r²SCAN+rVV10 single point with independent-particle optics (4 atoms, 196 k-points, 54 bands, k·p interpolation between the k-points): 52 s on 4 vCPUs (Intel Xeon).", "Our DFT code, r²SCAN+rVV10 single point with independent-particle optics (4 atoms, 196 k-points, 1 k-point for the optics, 15 empty bands): 20 s on 4 vCPUs (Intel Xeon).", "Together these used 13 vCPU-minutes."]}}